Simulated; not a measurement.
{"material": "amorphous Ti₀.₆Be₀.₄O₁.₃₇N₀.₁₅ on GaN", "family": "amorphous insulators on GaN and silicon carbide", "design": {"channel": "GaN", "host": "Ti", "guest": "Be", "share": 0.4, "nitrogen": 0.1}, "what": "one cell of amorphous Ti₀.₆Be₀.₄O₁.₃₇N₀.₁₅", "formula": "Be18Ti27N6O63", "method": "Quenched from the melt with the learned potential PET-MAD, which also gave the vibrations, and relaxed with its cell in r²SCAN (our DFT code). The gap with vibrations is from one snapshot, so its difference from the gap at rest is noisy. A gap is at Γ. It passes over one filled level for every 20 anions, and up to as many empty ones that are spread over fewer than ten atoms. The optical permittivity is from r²SCAN in VASP.", "check_against_measurements": {"summary": "Barriers for holes were compared with 18 photoemission values from three groups, mostly of simple oxides on GaN. A change of insulator within one group's values was 0.63 eV off, against 1.03 eV for predicting no change, but among the metal oxides alone it was hardly better than predicting no change. Barriers for electrons failed the same check (1.6 eV off, no better than no change), and oxynitrides, the interface's own dipole and the other properties are unchecked.", "properties": {"barrier for holes": {"bar": "missed, with an error in a change of 0.63 eV, where 0.5 was allowed and predicting no change gives 1.03", "least_change_taken_as_resolved": "0.65 eV"}}, "failed": {"barrier for electrons": "an error in a change of 1.63 eV, against a bar of 0.50 and 1.60 for predicting no change"}}, "known_limit": "Against 12 measured cases on GaN and SiC, ten of this method's conduction edges were within about 0.8 eV, as often high as low. MgO's was about 3 eV too low, and that of an oxide of Al and Ti 1.5 eV too high. So a change in the barrier for electrons between insulators was no better than predicting none.", "caveats": ["By our own rule, a cell is partly crystallised if its cations' strongest Bragg peak is over half a perfect crystal's. Glassy ones have 0.15 to 0.4 of it, and some lie between.", "The hybrid's gaps of these glasses can miss those of real films by about 2 eV either way. Silica's is 9.9 eV against a measured 8.9 (Afanas'ev and Stesmans, 2000), and MgO's barriers on GaN are 2.3 eV for holes and 0.1 for electrons, against a measured 1.2 and 2.8 (Supardan and colleagues, 2019)."], "quench_ps": 14.4, "partly_crystallised": false, "density_g_cm3": 3.303, "optical_permittivity_zz": 4.56, "gap_ev": {"r2scan": 2.834, "hse06": 3.931, "dielectric_dependent_pbe0": 4.415, "dielectric_dependent_pbe0_with_vibrations": 4.134}, "cations": {"Be": {"anions_around": 3.667, "median_bond_angstrom": 1.613}, "Ti": {"anions_around": 5.519, "median_bond_angstrom": 1.939}}, "largest_force_left_ev_angstrom": 0.038, "structure_from_learned_potential": {"lattice_angstrom": [[10.854, 0.0, 0.0], [0.0, 10.854, 0.0], [0.0, 0.0, 10.854]], "sites_fractional": [["Ti", 0.045, 0.5916, 0.1633], ["Be", 0.3103, 0.2081, 0.3487], ["Be", 0.6198, 0.5574, 0.7548], ["Be", 0.4497, 0.7064, 0.8305], ["Ti", 0.5546, 0.0728, 0.7789], ["O", 0.2016, 0.2265, 0.9574], ["O", 0.7627, 0.9065, 0.3421], ["O", 0.8409, 0.2155, 0.1793], ["Ti", 0.6061, 0.4312, 0.968], ["O", 0.6741, 0.0671, 0.1388], ["O", 0.5146, 0.4394, 0.7782], ["O", 0.3331, 0.1761, 0.4977], ["Be", 0.7407, 0.1874, 0.0775], ["O", 0.8347, 0.1177, 0.9708], ["O", 0.9617, 0.3417, 0.9802], ["O", 0.9568, 0.5981, 0.0113], ["O", 0.7363, 0.869, 0.9876], ["O", 0.1802, 0.0173, 0.6092], ["O", 0.3444, 0.8691, 0.2987], ["Be", 0.9518, 0.8425, 0.7911], ["O", 0.417, 0.4191, 0.2074], ["Ti", 0.9068, 0.4752, 0.8988], ["Be", 0.0615, 0.7058, 0.9511], ["Be", 0.949, 0.3055, 0.1322], ["O", 0.967, 0.6976, 0.2845], ["O", 0.9657, 0.4435, 0.205], ["Ti", 0.335, 0.5056, 0.0507], ["O", 0.5814, 0.2465, 0.5507], ["O", 0.1463, 0.7112, 0.0707], ["Be", 0.2495, 0.5939, 0.8327], ["O", 0.7156, 0.7374, 0.5048], ["Ti", 0.2857, 0.7672, 0.157], ["Ti", 0.1077, 0.3055, 0.8495], ["O", 0.458, 0.1858, 0.3043], ["O", 0.451, 0.0245, 0.6274], ["O", 0.0164, 0.4546, 0.7762], ["N", 0.7387, 0.451, 0.8298], ["Ti", 0.6089, 0.8193, 0.3918], ["O", 0.4006, 0.128, 0.083], ["Ti", 0.3724, 0.3542, 0.8251], ["O", 0.9979, 0.1904, 0.774], ["Ti", 0.7849, 0.0749, 0.2681], ["O", 0.7637, 0.1724, 0.4109], ["Ti", 0.2948, 0.1264, 0.6579], ["Ti", 0.0828, 0.6706, 0.4396], ["N", 0.206, 0.7793, 0.5111], ["O", 0.5431, 0.9891, 0.3804], ["O", 0.1902, 0.4845, 0.1537], ["N", 0.9625, 0.8172, 0.498], ["Ti", 0.0919, 0.0635, 0.2272], ["Ti", 0.9348, 0.8613, 0.3324], ["O", 0.106, 0.9005, 0.3048], ["O", 0.9746, 0.3129, 0.4371], ["O", 0.6076, 0.5603, 0.0677], ["O", 0.1232, 0.5126, 0.3962], ["O", 0.2545, 0.0193, 0.8284], ["Ti", 0.8509, 0.1272, 0.807], ["Ti", 0.4952, 0.1264, 0.4705], ["O", 0.9576, 0.071, 0.3554], ["O", 0.8536, 0.9618, 0.7954], ["O", 0.1211, 0.657, 0.8343], ["O", 0.3159, 0.9184, 0.0748], ["O", 0.3826, 0.574, 0.4475], ["N", 0.6393, 0.299, 0.0663], ["O", 0.6913, 0.1847, 0.7632], ["Ti", 0.0874, 0.3627, 0.3119], ["O", 0.4039, 0.78, 0.7173], ["O", 0.4316, 0.1928, 0.7856], ["Be", 0.6221, 0.9549, 0.0536], ["Ti", 0.8923, 0.9484, 0.0065], ["Be", 0.1616, 0.9596, 0.742], ["O", 0.9038, 0.9547, 0.1695], ["O", 0.0654, 0.8657, 0.7163], ["O", 0.2035, 0.6857, 0.2954], ["O", 0.2523, 0.3399, 0.3455], ["O", 0.6621, 0.4061, 0.3857], ["O", 0.7971, 0.34, 0.5833], ["Be", 0.0974, 0.5792, 0.716], ["Ti", 0.3388, 0.6862, 0.5775], ["Be", 0.6945, 0.2872, 0.4631], ["Ti", 0.484, 0.2738, 0.1381], ["O", 0.6215, 0.9115, 0.7085], ["O", 0.0988, 0.0308, 0.0567], ["O", 0.8444, 0.5469, 0.4708], ["Ti", 0.306, 0.5204, 0.3108], ["N", 0.4308, 0.3679, 0.9871], ["O", 0.3664, 0.6308, 0.9148], ["O", 0.2589, 0.5769, 0.6798], ["O", 0.5382, 0.8892, 0.1544], ["O", 0.5983, 0.6863, 0.8209], ["O", 0.2291, 0.2773, 0.7205], ["Be", 0.8908, 0.4126, 0.5004], ["Be", 0.9083, 0.1875, 0.4201], ["Be", 0.225, 0.8378, 0.3686], ["Ti", 0.6705, 0.5545, 0.4425], ["O", 0.9822, 0.8298, 0.935], ["O", 0.5606, 0.0038, 0.9218], ["O", 0.6359, 0.5236, 0.6129], ["O", 0.0655, 0.2372, 0.1988], ["N", 0.3928, 0.6358, 0.1646], ["O", 0.8409, 0.7383, 0.7482], ["O", 0.0219, 0.6133, 0.5971], ["Be", 0.5437, 0.6217, 0.1791], ["Be", 0.0966, 0.8713, 0.5778], ["O", 0.49, 0.7969, 0.5111], ["O", 0.2348, 0.4492, 0.8885], ["Be", 0.489, 0.8721, 0.6371], ["Ti", 0.6734, 0.3577, 0.6904], ["Ti", 0.7058, 0.8213, 0.8207], ["Ti", 0.2552, 0.0621, 0.9924], ["Ti", 0.4279, 0.9944, 0.2139], ["Ti", 0.8659, 0.6979, 0.5778], ["O", 0.2431, 0.097, 0.2778], ["O", 0.6054, 0.6634, 0.3089]]}, "structure_after_r2scan": {"lattice_angstrom": [[10.996, -0.134, -0.153], [-0.134, 10.818, -0.14], [-0.153, -0.14, 10.768]], "sites_fractional": [["Ti", 0.0582, 0.5922, 0.1699], ["Be", 0.3103, 0.2089, 0.344], ["Be", 0.5869, 0.5673, 0.7343], ["Be", 0.448, 0.7145, 0.8338], ["Ti", 0.5545, 0.0767, 0.7782], ["O", 0.1969, 0.227, 0.9655], ["O", 0.7652, 0.9047, 0.3428], ["O", 0.8416, 0.2175, 0.1823], ["Ti", 0.6099, 0.431, 0.9693], ["O", 0.6739, 0.0669, 0.1418], ["O", 0.5213, 0.4422, 0.7761], ["O", 0.3319, 0.1737, 0.4941], ["Be", 0.7387, 0.1871, 0.0813], ["O", 0.8336, 0.1167, 0.9722], ["O", 0.9705, 0.3351, 0.9822], ["O", 0.9615, 0.5926, 0.0158], ["O", 0.7321, 0.875, 0.9803], ["O", 0.1776, 0.0136, 0.6089], ["O", 0.3414, 0.8753, 0.299], ["Be", 0.9528, 0.8403, 0.7922], ["O", 0.4182, 0.4221, 0.2059], ["Ti", 0.9155, 0.4662, 0.903], ["Be", 0.0578, 0.701, 0.9517], ["Be", 0.9524, 0.3033, 0.1337], ["O", 0.9695, 0.6965, 0.2855], ["O", 0.9761, 0.4395, 0.2068], ["Ti", 0.3399, 0.5065, 0.0483], ["O", 0.585, 0.2408, 0.5488], ["O", 0.1455, 0.7131, 0.0702], ["Be", 0.2485, 0.595, 0.8315], ["O", 0.7185, 0.7402, 0.5085], ["Ti", 0.2874, 0.7694, 0.1555], ["Ti", 0.11, 0.3007, 0.8473], ["O", 0.4548, 0.1835, 0.3023], ["O", 0.449, 0.0225, 0.6242], ["O", 0.0172, 0.4437, 0.773], ["N", 0.7499, 0.4298, 0.8439], ["Ti", 0.6118, 0.8198, 0.3975], ["O", 0.4004, 0.1279, 0.0775], ["Ti", 0.3746, 0.3576, 0.8186], ["O", 0.9986, 0.1826, 0.775], ["Ti", 0.7875, 0.076, 0.2708], ["O", 0.7698, 0.1735, 0.4159], ["Ti", 0.2967, 0.1247, 0.6532], ["Ti", 0.0816, 0.6716, 0.443], ["N", 0.2054, 0.7804, 0.511], ["O", 0.5487, 0.9886, 0.3795], ["O", 0.1977, 0.4869, 0.1439], ["N", 0.965, 0.8156, 0.5007], ["Ti", 0.0867, 0.0611, 0.2269], ["Ti", 0.9337, 0.8591, 0.3346], ["O", 0.1029, 0.9034, 0.3099], ["O", 0.976, 0.3184, 0.4489], ["O", 0.6034, 0.5636, 0.0672], ["O", 0.127, 0.5169, 0.3855], ["O", 0.2573, 0.0252, 0.8316], ["Ti", 0.8498, 0.1248, 0.808], ["Ti", 0.4933, 0.1229, 0.4692], ["O", 0.9599, 0.075, 0.3603], ["O", 0.8587, 0.9588, 0.7949], ["O", 0.1183, 0.6499, 0.8352], ["O", 0.3031, 0.9214, 0.0744], ["O", 0.3799, 0.5762, 0.4485], ["N", 0.6376, 0.2997, 0.0721], ["O", 0.6944, 0.1824, 0.7605], ["Ti", 0.0846, 0.3583, 0.3219], ["O", 0.4032, 0.7864, 0.7189], ["O", 0.4343, 0.1997, 0.7757], ["Be", 0.6214, 0.9573, 0.0481], ["Ti", 0.9086, 0.9547, 0.0076], ["Be", 0.1618, 0.9634, 0.7454], ["O", 0.9014, 0.9542, 0.1722], ["O", 0.0677, 0.8647, 0.7226], ["O", 0.2014, 0.6893, 0.2896], ["O", 0.2518, 0.3401, 0.3433], ["O", 0.6567, 0.399, 0.3834], ["O", 0.7956, 0.3469, 0.5863], ["Be", 0.0869, 0.5702, 0.7177], ["Ti", 0.3366, 0.6883, 0.5787], ["Be", 0.6975, 0.2864, 0.4675], ["Ti", 0.4828, 0.2765, 0.1365], ["O", 0.6202, 0.9142, 0.7136], ["O", 0.0825, 0.027, 0.0506], ["O", 0.8388, 0.5464, 0.4666], ["Ti", 0.3057, 0.5211, 0.307], ["N", 0.4342, 0.3677, 0.9817], ["O", 0.3659, 0.6367, 0.9152], ["O", 0.2633, 0.5782, 0.6795], ["O", 0.528, 0.892, 0.1407], ["O", 0.5915, 0.6873, 0.8155], ["O", 0.2286, 0.2713, 0.7205], ["Be", 0.8915, 0.4181, 0.5092], ["Be", 0.9114, 0.1898, 0.4284], ["Be", 0.2223, 0.8386, 0.3657], ["Ti", 0.6677, 0.5496, 0.4387], ["O", 0.9756, 0.8214, 0.9367], ["O", 0.5586, 0.0189, 0.9237], ["O", 0.6369, 0.5252, 0.61], ["O", 0.0633, 0.2333, 0.2028], ["N", 0.3934, 0.6387, 0.1679], ["O", 0.8427, 0.7344, 0.7457], ["O", 0.0201, 0.6037, 0.5929], ["Be", 0.5419, 0.6245, 0.1793], ["Be", 0.0976, 0.8721, 0.5822], ["O", 0.4929, 0.7959, 0.5122], ["O", 0.2399, 0.4482, 0.8849], ["Be", 0.4899, 0.8741, 0.6387], ["Ti", 0.6778, 0.3601, 0.6986], ["Ti", 0.7098, 0.8199, 0.8187], ["Ti", 0.2494, 0.0668, 0.9958], ["Ti", 0.4269, 0.9967, 0.2088], ["Ti", 0.8659, 0.696, 0.5764], ["O", 0.2414, 0.0988, 0.2639], ["O", 0.6051, 0.663, 0.3103]]}, "run_times": ["r²SCAN and HSE06 on the channel's crystal in our DFT code (4 atoms): 11 s on 16 vCPUs (Intel Xeon).", "melt, quench and vibrations of the glass with PET-MAD, 6 runs (114 atoms): 1,135 to 1,305 s each on 4 vCPUs (Intel Xeon).", "r²SCAN relaxation of the glass in our DFT code, 6 runs (114 atoms): 187 to 464 s each on 16 vCPUs (AMD EPYC).", "levels of the glass in our DFT code, once with HSE06 and twice with dielectric-dependent PBE0, 6 runs (114 atoms): 283 to 493 s each on 16 vCPUs (AMD EPYC, Intel Xeon).", "melt and quench of the insulator on the channel with PET-MAD, 10 runs (303 atoms): 964 to 3,722 s each on 16 vCPUs (AMD EPYC, Intel Xeon).", "r²SCAN relaxation of the stack in our DFT code, 10 runs (393 atoms): 334 to 691 s each on 16 vCPUs (AMD EPYC, Intel Xeon)."]}